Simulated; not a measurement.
{"formula": "PtAs2", "space_group": "Pa-3", "property": "relaxed structure and ground state", "method": {"name": "r²SCAN", "program": "dft", "spin_orbit_shift_from": {"band gap": "r²SCAN+SOC", "formation energy": "r²SCAN+SOC"}, "in_general": "The crystal is relaxed with density functional theory in a plane-wave PAW code, using r²SCAN, a meta-GGA functional, with spin. DFT starts from a learned potential's guess (PET-MAD or PET-OMat) where that lies near the starting structure, and from the starting structure too where the guess goes far. A few collinear magnetic orders are tried wherever a moment survives, and the relaxation keeps the starting symmetry unless such an order lowers it. All this is at 0 K, for perfectly ordered crystals, without zero-point energy, spin–orbit coupling, a Hubbard U or long-range dispersion forces."}, "structure": {"cell": {"a": 6.009}, "sites": [["Pt", "4a", 0, 0, 0], ["As", "8c", 0.384, 0.384, 0.384]], "relaxed_in": "r²SCAN", "starting_structure": "a measured one from the Crystallography Open Database", "before_relaxation": {"space_group": "Pa-3", "cell": {"a": 5.967}, "sites": [["Pt", "4a", 0, 0, 0], ["As", "8c", 0.383, 0.383, 0.383]]}}, "values": {"volume_Å3_per_atom": 18.09, "density_g_per_cm3": 10.56, "formation_energy_eV_per_atom": -0.592, "cohesive_energy_eV_per_atom": 4.4, "band_gap_eV": 0.36, "least_direct_gap_eV": 1.12, "formation_energy_with_spin_orbit_eV_per_atom": -0.587, "band_gap_with_spin_orbit_eV": 0.38, "magnetic_order": "none"}, "measured": ["Measured at an unlisted temperature: a = 5.967 Å (Stassen and Heyding, Canadian Journal of Chemistry, 1968; COD 9012408). The relaxed volume is 2.1% larger. In the measured cell, the relaxed fractional coordinates put every atom within 0.01 Å of its measured place."], "notes_on_the_results": {"notes": ["Relaxed PtAs₂: space group Pa-3, 12 atoms in the primitive cell, 18.09 Å³ per atom, 10.56 g/cm³", "Neighbours: Pt has 6 As at 2.51 Å [PtAs₆ octahedron, angles 86 to 94°]. As has 1 As at 2.42 Å and 3 Pt at 2.51 Å.", "Formation energy: −0.592 eV per atom, from fcc Pt (space group Fm-3m) and black As (space group Cmce, not its usual form).", "Magnetism: no moments survive from a start with parallel spins.", "Band gap (r²SCAN): 0.36 eV, indirect, from a point near k = (0.37, 0.37, 0) to R. The least direct gap is 1.12 eV, at R. Here k is in the reciprocal axes of the conventional cell.", "Band gap in r²SCAN, with spin–orbit coupling: 0.38 eV, against 0.36 eV without it. With it the least direct gap is 1.05 eV.", "In r²SCAN the coupling raises the formation energy by 0.005 eV per atom, to −0.587."]}, "run_times": {"this_calculation": ["r²SCAN single point, 4 runs (12 atoms): from 9 s (256 k-points) to 18 s (54 k-points, spin-polarised) on 4 vCPUs, summing to 51 s.", "r²SCAN relaxation (12 atoms, 5×5×5 k-mesh, 4 steps): 22 s on 4 vCPUs (Intel Xeon).", "r²SCAN single point with band energies, 3 runs (12 atoms, 5×5×5 k-mesh): from 18 s (bands at 21 k-points) to 35 s (bands at 53 k-points) on 4 vCPUs (AMD EPYC), summing to 80 s.", "r²SCAN+SOC single point with band energies, 2 runs (12 atoms, 54 k-points, bands at 10 k-points): 23 to 30 s each on 16 vCPUs (AMD EPYC).", "Together these used 24 vCPU-minutes."]}}